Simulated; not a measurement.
{"formula": "Mg3Ir4Ga4", "space_group": "Immm", "property": "electric field gradients and quadrupole couplings", "method": {"name": "r²SCAN", "program": "dft", "known_error": "These runs use's own PAW data, which differ from the ground state's."}, "notes": ["The gradients are for atoms at rest. Vzz is the tensor's principal value of largest size. A coupling is the size of eQVzz/h, for the isotope's tabulated quadrupole moment Q (Stone, IAEA, INDC(NDS)-0833, 2021). A site's number counts its element's sites in the structure's order.", "Spin–orbit coupling is left out, which can move the gradients at and beside Ir. In our tests it moved some heavy elements' by next to nothing, and Bi's in Bi₂Se₃ by over half."], "caution": "Some of these results are doubtful; see the notes after them.", "structure": {"cell": {"a": 3.019, "b": 7.965, "c": 14.62}, "sites": [["Mg", "2a", 0, 0, 0], ["Mg", "4j", 0.5, 0, 0.4019], ["Ir", "4h", 0, 0.2182, 0.5], ["Ir", "4i", 0, 0, 0.2483], ["Ga", "8l", 0, 0.3003, 0.3375]], "relaxed_in": "r²SCAN", "starting_structure": "a calculated one from the Alexandria database"}, "values": {"sites": {"Mg1": {"Vzz_1e21_V_per_m2": 3.93, "asymmetry": 0.59, "isotope": "25Mg", "quadrupole_coupling_size_MHz": 18.9, "highest_NQR_line_MHz": 5.34}, "Mg2": {"Vzz_1e21_V_per_m2": 0.74, "asymmetry": 0.69, "isotope": "25Mg", "quadrupole_coupling_size_MHz": 3.55, "highest_NQR_line_MHz": 0.987}, "Ir1": {"Vzz_1e21_V_per_m2": 18.7, "asymmetry": 0.91, "Vzz_axis": "along b", "isotope": "191Ir", "quadrupole_coupling_size_MHz": 368, "highest_NQR_line_MHz": 208}, "Ir2": {"Vzz_1e21_V_per_m2": -14.5, "asymmetry": 0.27, "Vzz_axis": "along a", "isotope": "191Ir", "quadrupole_coupling_size_MHz": 286, "highest_NQR_line_MHz": 145}, "Ga": {"Vzz_1e21_V_per_m2": -12.7, "asymmetry": 0.03, "isotope": "69Ga", "quadrupole_coupling_size_MHz": 52.7, "highest_NQR_line_MHz": 26.4}}}, "ground_state": {"method": "r²SCAN", "program": "dft", "energy_above_hull_meV_per_atom": 86, "magnetic_order": "none"}, "notes_on_the_results": {"notes": ["By Löwdin's projections in the DFT code, Ir1's d orbitals hold 8.49 electrons, and dxy + dx²−y² − (dxz + dyz)/2 − dz² is −0.15, with z along the axis of Vzz; Ir2's d orbitals hold 8.30 electrons, and dxy + dx²−y² − (dxz + dyz)/2 − dz² is +0.09, with z along the axis of Vzz. These counts move charge from anions to cations, so they compare only between sites with like neighbours, and to about 0.03 electron. A positive imbalance makes Vzz more positive, but uneven p orbitals, which aren't counted, often outweigh it.", "The gradient at Ir1 and Ir2 is less sure than the known error says.", "At Mg1, Mg2 and Ga, a coarser mesh of k-points may change the gradient by up to a quarter, or by 0.04 × 10²¹ V/m² where it is small.", "Where the asymmetry is near 1, Vzz's sign and axis say little."]}, "run_times": {"this_property": ["r²SCAN single point with electric field gradients (11 atoms, 1,080 k-points): 80 s on 4 vCPUs (Intel Xeon).", "r²SCAN single point with electric field gradients on a coarser k-mesh as a check (11 atoms, 540 k-points): 46 s on 4 vCPUs (Intel Xeon).", "r²SCAN single point (11 atoms, 540 k-points): 39 s on 4 vCPUs (AMD EPYC).", "Together these used 11 vCPU-minutes."]}}